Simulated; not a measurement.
{"formula": "Rb3Ac2PuS6", "space_group": "C2/m", "property": "band gap", "method": {"name": "HSE06, without phonons or spin–orbit coupling", "program": "dft", "known_error": "We have no test on such magnets, and in our tests on four magnetic dioxides of actinides HSE06 missed the measured gap by 0.3 eV on average."}, "notes": ["Whether the gap is direct is judged in the zone of the magnetic cell, which is twice as large as the crystal's primitive cell and folds its bands.", "Spin–orbit coupling, which is left out, splits a partly filled f shell, and may change this gap markedly.", "The remaining notes are on the crystal's structure and ground state.", "A partly filled 5f shell has several states in r²SCAN, and a calculation can end in one that is up to 0.1 eV per atom above the lowest, with another gap and another ranking of the magnetic orders.", "r²SCAN puts the filled 5f levels of plutonium too high and the empty ones too low, so the real gap may be much wider than r²SCAN's.", "r²SCAN+rVV10 can choose the wrong magnetic order, or give one to a crystal that really has none."], "caution": "The crystal's structure or ground state is in some doubt; see the notes after the results.", "structure": {"cell": {"a": 7.541, "b": 13.023, "c": 8.013, "beta": 108.28}, "sites": [["Rb", "2a", 0, 0, 0], ["Rb", "4g", 0, 0.3322, 0], ["Ac", "4h", 0, 0.1666, 0.5], ["Pu", "2d", 0, 0.5, 0.5], ["S", "4i", 0.2484, 0, 0.7031], ["S", "8j", 0.2272, 0.3406, 0.7029]], "relaxed_in": "r²SCAN+rVV10", "starting_structure": "a calculated one from the Alexandria database"}, "values": {"band_gap_eV": 3.01, "gap_type": "indirect, but nearly direct", "least_direct_gap_eV": 3.02, "band_gap_with_spin_orbit_eV": null}, "ground_state": {"method": "r²SCAN+rVV10", "program": "dft", "energy_above_hull_meV_per_atom": 9, "band_gap_eV": 1.03, "band_gap_with_spin_orbit_eV": 0.9, "magnetic_order": "antiferromagnetic", "kind_of_order_is_decided_in_this_method": false}, "notes_on_the_results": {"notes": ["HSE06 with spin–orbit coupling isn't set up here for magnets. The change that the coupling makes in r²SCAN+rVV10 would leave a gap of 2.88 eV, but what it does to this partly filled shell there needn't hold in HSE06.", "The remaining notes are on the crystal's structure and ground state.", "The ground state's moments on plutonium are the spins alone, without the orbital moments that spin–orbit coupling brings. The real moments on plutonium, and their order, may be quite different, or they may vanish.", "The spins lie 7.5 Å or more apart and hardly couple, so they would be paramagnetic at all but the lowest temperatures."]}, "run_times": {"this_property": ["HSE06 single point with band energies, 2 runs (24 atoms, 9 k-points, bands at 3 k-points, spin-polarised): 9.4 to 12 min each on 32 vCPUs (Intel Xeon).", "PBEsol+U single point, 2 runs (24 atoms, 4 k-points, spin-polarised): 16 to 43 s each on 4 vCPUs (Intel Xeon).", "PBEsol+U search for the lowest filling of the orbitals (24 atoms, 4 k-points, spin-polarised, light settings): 2.1 min on 4 vCPUs (Intel Xeon).", "Together these used 12 vCPU-hours."]}}